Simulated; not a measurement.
{"formula": "C3H12NNaO8P2", "space_group": "P-1", "property": "relaxed structure and formation energy", "method": {"name": "r²SCAN+rVV10", "program": "dft", "known_error": "On molecular and organic crystals with hydrogen in our tests, none with a Hubbard U, it put 14 formation energies 0.1 eV per atom below their measured enthalpies, and made volumes 5% too small, on average. Its competing phases and elements may have used any of our builds. Put on one zero, their energies agreed within 0.13 meV per atom in nine of ten, but about one magnetic run in fifty ended in another state."}, "notes": ["The hull is built from a list of measured and predicted phases of these elements, in the same method. Most of those were relaxed by a learned potential and then loosely by DFT, which in a few left the potential's cell as it was.", "The formation energy leaves out zero-point energy, which matters with so much hydrogen, and in our tests those of compounds rich in N–H bonds lay 0.06 to 0.19 eV per atom below their measured enthalpies.", "An organic compound can lie far above the hull and still keep, since its bonds change only over high barriers.", "The groups are judged by their atoms' distances, and leave out bonds to metals.", "A label such as C1 counts that element's sites, in the structure's order.", "Our list of phases has no other structure of this formula, so none was compared.", "The gap in r²SCAN+rVV10 is typically 20 to 30% too narrow, by our tests."], "values": {"formation_energy_eV_per_atom": -1.094, "energy_above_hull_meV_per_atom": 109, "cohesive_energy_eV_per_atom": 4.32, "band_gap_eV": 5.49, "gap_is_direct": false, "least_direct_gap_eV": 5.58, "density_g_per_cm3": 1.93, "volume_Å3_per_atom": 8.77, "magnetic_order": "none", "covalent_groups_of_non_metals_per_formula_unit": {"C3H10NO7P2": 1, "H2O": 1}, "dimensions_of_bonding": 1, "is_polar": false, "nearest_neighbours_Å": {"O–H": 0.98, "N–H": 1.03, "C–H": 1.09, "C–O": 1.43, "P–O": 1.5, "Na–O": 2.25}, "neighbours": {"Na": "6 O at 2.25 to 2.51 Å [NaO₆ octahedron, uneven bonds, angles 69 to 113°]", "C1": "2 H at 1.09 Å (110° apart), 1 N at 1.49 Å and 1 C at 1.52 Å (N–C–C 108°)", "C2": "2 H at 1.09 Å (107° apart) and 2 C at 1.52 and 1.53 Å (C–C–C 116°)", "C3": "1 O at 1.43 Å, 1 C at 1.53 Å (O–C–C 113°) and 2 P at 1.85 and 1.86 Å", "P1 and P2": "3 O at 1.50 to 1.60 Å and 1 C at 1.85 to 1.86 Å", "O1": "1 P at 1.50 Å and 1 Na at 2.25 Å", "O2": "1 P at 1.50 Å and 2 Na at 2.30 and 2.32 Å", "O3": "1 H at 1.05 Å and 1 P at 1.58 Å", "O4": "1 P at 1.52 Å", "O5": "2 H at 0.98 and 1.00 Å (105° apart)", "O6": "1 H at 1.02 Å, 1 P at 1.60 Å and 1 Na at 2.38 Å", "O7": "1 H at 1.51 Å (bonded to another atom), 1 P at 1.52 Å and 1 Na at 2.40 Å", "O8": "1 H at 0.99 Å, 1 C at 1.43 Å and 1 Na at 2.51 Å", "N": "3 H (2 at 1.03 and 1 at 1.05 Å) and 1 C at 1.49 Å", "H1, H2, H6 and H8": "1 C at 1.09 Å", "H3 and H4": "1 N at 1.03 Å, facing 1 O at 1.88 to 1.99 Å (N–H···O 156 to 173°)", "H5": "1 N at 1.05 Å, facing 1 O at 1.73 Å (N–H···O 172°)", "H7, H11 and H12": "1 O at 0.99 to 1.02 Å, facing 1 O at 1.51 to 1.62 Å (O–H···O 172 to 178°)", "H9": "1 O at 0.98 Å, facing 1 O at 1.78 Å (O–H···O 176°)", "H10": "1 O at 1.05 Å, facing 1 O at 1.46 Å (O–H···O 174°)"}, "shortest_distances_of_other_pairs_Å": {"Na–Na": 3.4}, "lowest_mixture_of_other_formulas": [{"formula": "NH4H2PO4", "space_group": "Fdd2", "share_of_atoms": 0.444, "formation_energy_eV_per_atom": -1.296, "structure_is_from": "the Materials Project"}, {"formula": "NaH2PO4", "space_group": "P2_1/c", "share_of_atoms": 0.296, "formation_energy_eV_per_atom": -1.955, "structure_is_from": "the Materials Project"}, {"formula": "CH4", "space_group": "I-43m", "share_of_atoms": 0.185, "formation_energy_eV_per_atom": -0.258, "structure_is_from": "the Materials Project"}, {"formula": "C", "share_of_atoms": 0.074}], "energy_above_that_mixture_meV_per_atom": 109}, "measured": ["Measured at 120 K: a = 5.870 Å, b = 9.124 Å, c = 9.311 Å, α = 86.75°, β = 77.13° and γ = 87.73° (Stahl et al., Acta Crystallographica E, 2004; COD 2204848). The relaxed volume is 2.4% smaller. In the measured cell, the relaxed fractional coordinates put every atom but H within 0.07 Å of its measured place, and every H within 0.26 Å. A measured place of H is often rough, above all where it was found with X-rays, which hardly see H and put it too near the atom that it is bonded to.", "Measured: volume 8.98 Å³/atom (120 K, diffraction)."], "structure": {"cell": {"a": 5.827, "b": 9.062, "c": 9.229, "alpha": 85.86, "beta": 77.03, "gamma": 87.71}, "sites": [["Na", "2i", 0.2012, 0.3996, 0.3808], ["C", "2i", 0.1155, 0.0143, 0.8091], ["C", "2i", 0.1696, 0.9446, 0.6597], ["C", "2i", 0.3363, 0.8088, 0.6459], ["P", "2i", 0.2363, 0.6614, 0.7929], ["P", "2i", 0.3518, 0.744, 0.457], ["O", "2i", 0.0177, 0.3701, 0.1955], ["O", "2i", 0.1587, 0.6387, 0.4594], ["O", "2i", 0.261, 0.7279, 0.942], ["O", "2i", 0.3567, 0.8772, 0.3472], ["O", "2i", 0.3603, 0.2997, 0.9727], ["O", "2i", 0.3962, 0.3389, 0.5783], ["O", "2i", 0.4133, 0.5331, 0.7595], ["O", "2i", 0.4305, 0.1597, 0.3411], ["N", "2i", 0.0133, 0.1656, 0.7876], ["H", "2i", -0.0154, 0.9519, 0.8908], ["H", "2i", 0.0045, 0.9144, 0.6333], ["H", "2i", 0.0432, 0.785, 0.113], ["H", "2i", 0.1352, 0.2316, 0.7167], ["H", "2i", 0.1321, 0.8414, 0.2604], ["H", "2i", 0.2483, 0.0284, 0.5735], ["H", "2i", 0.2291, 0.3285, 0.0559], ["H", "2i", 0.2725, 0.0255, 0.8525], ["H", "2i", 0.3809, 0.3856, 0.9002], ["H", "2i", 0.4251, 0.7161, 0.9705], ["H", "2i", 0.3958, 0.4235, 0.6462], ["H", "2i", 0.4124, 0.0509, 0.3424]], "relaxed_in": "r²SCAN+rVV10", "before_relaxation": {"source": "a measured one from the Crystallography Open Database", "space_group": "P-1", "cell": {"a": 5.87, "b": 9.124, "c": 9.311, "alpha": 86.75, "beta": 77.13, "gamma": 87.73}, "sites": [["Na", "2i", 0.201, 0.3983, 0.3819], ["C", "2i", 0.116, 0.0168, 0.8071], ["C", "2i", 0.1673, 0.9448, 0.6592], ["C", "2i", 0.3334, 0.8097, 0.6451], ["P", "2i", 0.236, 0.6652, 0.7898], ["P", "2i", 0.3505, 0.7434, 0.4579], ["O", "2i", 0.0157, 0.3639, 0.1986], ["O", "2i", 0.1596, 0.6389, 0.4603], ["O", "2i", 0.2616, 0.7326, 0.9372], ["O", "2i", 0.3538, 0.8747, 0.3511], ["O", "2i", 0.3628, 0.3052, 0.9727], ["O", "2i", 0.4001, 0.3382, 0.5771], ["O", "2i", 0.4094, 0.537, 0.7564], ["O", "2i", 0.4344, 0.1582, 0.3422], ["N", "2i", 0.0126, 0.1669, 0.7859], ["H", "2i", 0.006, 0.958, 0.8805], ["H", "2i", 0.0187, 0.916, 0.6394], ["H", "2i", 0.027, 0.794, 0.129], ["H", "2i", 0.118, 0.227, 0.727], ["H", "2i", 0.119, 0.833, 0.257], ["H", "2i", 0.2339, 0.0186, 0.5823], ["H", "2i", 0.245, 0.322, 0.043], ["H", "2i", 0.2605, 0.0238, 0.8421], ["H", "2i", 0.374, 0.376, 0.913], ["H", "2i", 0.388, 0.712, 0.962], ["H", "2i", 0.405, 0.402, 0.635], ["H", "2i", 0.416, 0.071, 0.339]]}}, "notes_on_the_results": {"notes": ["DFT reaches this structure both by itself and after a learned potential has taken the relaxation's first steps. No distortion of lower symmetry was looked for, except any that an order of spins or orbitals brings, so the crystal may be unstable against one.", "Through its 6 O, Na shares an edge with 1 Na, and corners with 5 P. Through its 3 O, P1 shares corners with 2 Na. Through its 3 O, P2 shares corners with 3 Na. That count leaves out C and N.", "The strongest bonds, judged by their lengths, form chains and separate H₂O groups, and the shortest contact between those is O–H at 1.46 Å. Between atoms other than H it is O–O at 2.50 Å.", "The formation energy is relative to bcc Na, graphite, black P (measured enthalpies usually start from red P or else from white P, which lies higher), O₂ molecules, N₂ molecules and H₂ molecules.", "The relaxed crystal is itself among the listed phases, and the Materials Project or the COD lists a sample in its space group.", "No moments survive from a start with parallel spins.", "The band gap is indirect, from the zone-boundary point k = (0.5, 0.5, 0) to Γ. The least direct gap lies at Γ. Here k is in the reciprocal axes of the conventional cell."]}, "run_times": {"relaxation_and_ground_state": ["The learned potential PET-MAD, first guess at the structure, which DFT may not use (54 atoms): 38 s on 4 vCPUs (AMD EPYC).", "r²SCAN+rVV10 single point, 2 runs (54 atoms, 24 k-points, spin-polarised): 17 s each on 16 vCPUs (AMD EPYC).", "r²SCAN+rVV10 relaxation, 4 runs (54 atoms): from 16 s (18 k-points, 6 steps) to 39 s (24 k-points, 12 steps) on 16 vCPUs (AMD EPYC), summing to 1.8 min.", "r²SCAN+rVV10 single point with band energies, 2 runs (54 atoms, 24 k-points): 14 s (bands at 29 k-points) and 20 s (bands at 85 k-points) on 16 vCPUs (AMD EPYC).", "Together these used 49 vCPU-minutes."]}}